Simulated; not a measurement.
{"formula": "Mg8PdSn2", "space_group": "Immm", "property": "Mössbauer parameters", "of": {"nucleus": "119Sn"}, "method": {"name": "r²SCAN", "program": "dft", "known_error": "In our tests its isomer shifts missed 27 measured ones by 0.12 mm/s on average, and its splittings were typically a quarter off, and too large for tin(II)."}, "notes": ["The parameters are for atoms at rest. Velocities are for the γ ray of 23.87 keV. The splitting has the sign of eQVzz, for the excited level's tabulated quadrupole moment Q of −132 mb (Stone, IAEA, INDC(NDS)-0833, 2021).", "The isomer shift is against CaSnO₃ or SnO₂, from the density at the nucleus by a straight line that is fitted to the measured shifts of 27 sites. How well it ranks similar crystals hasn't been tested.", "Spin–orbit coupling is left out, which can move the gradients at and beside Sn. In our tests it moved some heavy elements' by next to nothing, and Bi's in Bi₂Se₃ by over half.", "Where the asymmetry is near 1, the signs and Vzz's axis say little."], "values": {"sites": {"Sn": {"isomer_shift_mm_per_s": 1.99, "quadrupole_splitting_mm_per_s": -0.16, "Vzz_1e21_V_per_m2": 1.75, "asymmetry": 0.88, "Vzz_axis": "along b"}}}, "structure": {"cell": {"a": 4.881, "b": 6.751, "c": 14.408}, "sites": [["Mg", "4g", 0, 0.2299, 0], ["Mg", "4i", 0, 0, 0.18], ["Mg", "8l", 0, 0.2441, 0.3651], ["Pd", "2b", 0, 0.5, 0.5], ["Sn", "4j", 0.5, 0, 0.3209]], "relaxed_in": "r²SCAN", "starting_structure": "a calculated one from the Alexandria database"}, "ground_state": {"method": "r²SCAN", "program": "dft", "energy_above_hull_meV_per_atom": 70, "magnetic_order": "none"}, "notes_on_the_results": {"notes": ["At Sn, a coarser mesh of k-points changes the quadrupole splitting by 0.02 mm/s.", "By Löwdin's projections, Sn's valence shell holds 1.79 s and 4.38 p electrons, of which the p orbital along the axis of Vzz holds 1.46 electrons, and the two across it 1.46 each on average. These counts move charge from anions to cations, so they compare only between sites with like neighbours, and to about 0.03 electron. In our tests an imbalance of under 0.2 electron followed the gradient poorly. In a few test crystals an s electron was worth about +3.6 mm/s of shift, and a p electron −0.4.", "The remaining notes are on the crystal's structure and ground state.", "The crystal's relaxation began in space group C2/m with 11 atoms in the primitive cell, and ended within 0.03 Å of the higher symmetry of space group Immm."]}, "run_times": {"this_property": ["r²SCAN single point with electric field gradients, 2 runs (11 atoms): 12 s (384 k-points) and 22 s (960 k-points) on 16 vCPUs (AMD EPYC).", "r²SCAN single point (11 atoms, 384 k-points): 17 s on 16 vCPUs (AMD EPYC).", "Together these used 14 vCPU-minutes."]}}